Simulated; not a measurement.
{"formula": "Sc2Pd3Ga", "space_group": "P-3m1", "property": "Bader charges", "method": {"name": "r²SCAN, with Bader's analysis of the density", "program": "our DFT code", "known_error": "In our tests on over 100 crystals, our DFT code's and VASP's mean charges of an element differed by 0.01 e in the median, and by about 0.3 e at most, in perchlorates, where our DFT code's match a calculation with all the electrons."}, "notes": ["Sites are numbered by element in the order of the structure's list, and are given only where an element's atoms differ by 0.05 e or more.", "A Bader charge is not an oxidation state: in a salt it's usually smaller, and in an alloy it also counts how the atoms share the space.", "Our own script averages the atoms' charges, and gives any maximum of the density on a bond between two like atoms of a non-metal or metalloid to those atoms.", "Electrons between the atoms, as in an electride, count as an atom's unless the density has a maximum there."], "structure": {"cell": {"a": 4.548, "c": 11.104}, "sites": [["Sc", "1a", 0, 0, 0], ["Sc", "1b", 0, 0, 0.5], ["Sc", "2d", "1/3", "2/3", 0.1796], ["Pd", "2c", 0, 0, 0.2536], ["Pd", "2d", "1/3", "2/3", 0.4249], ["Pd", "2d", "1/3", "2/3", 0.9132], ["Ga", "2d", "1/3", "2/3", 0.6663]], "relaxed_in": "r²SCAN", "starting_structure": "a calculated one from the Alexandria database"}, "values": {"mean_charges_e": {"Sc": 1.63, "Pd": -1.14, "Ga": 0.16}, "charges_of_unlike_sites_e": {"Pd1": -1.13, "Pd2": -0.91, "Pd3": -1.37}, "mean_basin_volumes_Å3": {"Sc": 10.3, "Pd": 21.3, "Ga": 15.1}}, "ground_state": {"method": "r²SCAN", "program": "our DFT code", "energy_above_hull_meV_per_atom": 24, "magnetic_order": "none"}, "run_times": {"this_property": ["Our DFT code, r²SCAN single point with Bader charges (12 atoms, 605 k-points): 36 s on 4 vCPUs (AMD EPYC)."]}}